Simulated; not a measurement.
{"formula": "PdZn5", "space_group": "Pmmn", "property": "relaxed structure and formation energy", "method": {"name": "r²SCAN", "program": "dft", "known_error": "On alloys and other crystals with few anions or none in our tests, it missed measured formation enthalpies by 0.05 eV per atom and volumes by 1.5% on average. Its competing phases and elements may have used any of our builds. Put on one zero, their energies agreed within 0.13 meV per atom in nine of ten, but about one magnetic run in fifty ended in another state."}, "notes": ["The hull is built from a list of measured and predicted phases of these elements, in the same method. Most of those were relaxed by a learned potential and then loosely by DFT, which in a few left the potential's cell as it was.", "In our tests the cohesive energies of 22 transition metals missed by 0.4 eV per atom on average, and a compound carries its elements' errors in proportion.", "The states at the Fermi level are averaged over about 0.1 eV.", "A label such as Zn1 counts that element's sites, in the structure's order.", "The formation energy is relative to fcc Pd (ferromagnetic in r²SCAN, unlike the real metal; the moments lower that metal by about 10 meV per Pd atom) and hcp Zn."], "caution": "Some of these results are doubtful; see the notes after them.", "structure": {"origin_choice": 2, "cell": {"a": 3.733, "b": 8.224, "c": 5.436}, "sites": [["Pd", "2a", 0.25, 0.25, 0.1298], ["Zn", "2a", 0.25, 0.25, 0.6317], ["Zn", "4e", 0.25, 0.5824, 0.6247], ["Zn", "4e", 0.25, 0.5837, 0.1223]], "relaxed_in": "r²SCAN", "before_relaxation": {"source": "a calculated one from the Alexandria database", "space_group": "P2_1/m", "cell": {"a": 3.899, "b": 8.158, "c": 5.488, "beta": 90.9}, "sites": [["Pd", "2e", 0.2481, 0.25, 0.3673], ["Zn", "2e", 0.2502, 0.25, 0.8661], ["Zn", "4f", 0.249, 0.5845, 0.3796], ["Zn", "4f", 0.2525, 0.5826, 0.8747]]}}, "values": {"formation_energy_eV_per_atom": -0.228, "energy_above_hull_meV_per_atom": 48, "cohesive_energy_eV_per_atom": 2.14, "band_gap_eV": 0.0, "states_at_fermi_level_per_eV_per_atom": 0.23, "unenhanced_sommerfeld_coefficient_mJ_per_K2_per_mol_of_atoms": 0.54, "density_g_per_cm3": 8.62, "volume_Å3_per_atom": 13.9, "magnetic_order": "none", "dimensions_of_bonding": 3, "is_polar": false, "nearest_neighbours_Å": {"Zn–Zn": 2.67, "Pd–Zn": 2.68}, "neighbours": {"Pd": "12 Zn at 2.68 to 2.74 Å [cuboctahedron]", "Zn1": "10 Zn (4 at 2.67, 4 at 2.71 and 2 at 2.73 Å) and 2 Pd at 2.71 and 2.73 Å [cuboctahedron]", "Zn2": "10 Zn at 2.68 to 2.76 Å and 2 Pd at 2.68 Å [cuboctahedron]", "Zn3": "9 Zn at 2.67 to 2.73 Å and 3 Pd (2 at 2.69 and 1 at 2.74 Å) [cuboctahedron]"}, "shortest_distances_of_other_pairs_Å": {"Pd–Pd": 3.73}, "lowest_mixture_of_other_formulas": [{"formula": "Pd2Zn11", "space_group": "I-43m", "share_of_atoms": 0.867, "formation_energy_eV_per_atom": -0.261, "structure_is_by_analogy": true}, {"formula": "PdZn3", "space_group": "I4/mmm", "share_of_atoms": 0.133, "formation_energy_eV_per_atom": -0.376, "structure_is_from": "the Materials Project"}], "energy_above_that_mixture_meV_per_atom": 48}, "notes_on_the_results": {"notes": ["DFT reaches this structure both by itself and after a learned potential has taken the relaxation's first steps. No distortion of lower symmetry was looked for, except any that an order of spins or orbitals brings, so the crystal may be unstable against one.", "The crystal's relaxation began in space group P2_1/m with 12 atoms in the primitive cell, and ended within 0.03 Å of the higher symmetry of space group Pmmn.", "Another structure of this formula, one from Alexandria in space group P-62m, lies 25 meV per atom below the crystal. That structure has a formation energy of −0.253 eV per atom and 13.9 Å³ per atom, and is listed with 6 atoms in its primitive cell. On its own mesh of k-points, that structure's gap is zero in r²SCAN.", "No lower state came from starting with parallel or opposed spins."]}, "run_times": {"relaxation_and_ground_state": ["The learned potential PET-MAD, first guess at the structure, which DFT may not use (12 atoms): 16 s on 4 vCPUs (AMD EPYC).", "r²SCAN single point, 10 runs (12 atoms): from 7 s (60 k-points, spin-polarised) to 27 s (210 k-points, spin-polarised, light settings) on 4 vCPUs, summing to 2.8 min.", "r²SCAN single point, 5 runs: from 14 s (12 atoms, 550 k-points) to 22 s (24 atoms, 120 k-points, spin-polarised, light settings) on 16 vCPUs (Intel Xeon), summing to 89 s.", "r²SCAN relaxation, 3 runs (12 atoms): from 10 s (240 k-points, 2 steps) to 56 s (240 k-points, 16 steps) on 16 vCPUs (Intel Xeon), summing to 91 s.", "r²SCAN single point with band energies (12 atoms, 288 k-points, bands at 244 k-points): 19 s on 16 vCPUs (Intel Xeon).", "Together these used 65 vCPU-minutes."]}}